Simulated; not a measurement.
{"formula": "Gd3SbO7", "space_group": "Cmcm", "property": "magnetic ground state among collinear orders", "method": {"name": "r²SCAN", "program": "dft", "known_error": "On compounds whose moments are Gd's in our tests, it told rightly whether a magnet has a net moment or is an antiferromagnet in 74 of 88, and gave a net moment to 14 of the 68 antiferromagnets. Its competing phases and elements may have used one too. Put on one zero, their energies agreed within 0.13 meV per atom in nine of ten, but about one magnetic run in fifty ended in another state."}, "notes": ["The moments are spins alone, and a site's is that within a sphere whose radius is about 0.4 of its atom's shortest bond.", "A label such as Gd1 counts that element's sites, in the structure's order.", "The values with spin–orbit coupling rest on a further run, with no atom moved and the spins started along c. All the others leave it out.", "The gap in r²SCAN is typically 20 to 30% too narrow, by our tests."], "caution": "Some of these results are doubtful; see the notes after them.", "values": {"magnetic_order": "antiferromagnetic", "kind_of_order_is_decided_in_this_method": false, "net_moment_μB_per_formula_unit": 0.0, "site_moments_μB": {"Gd1": [6.88, -6.88], "Gd2": [6.83, -6.83]}, "with_spin_orbit": {"sizes_of_spin_moments_μB": {"Gd": 6.81}}, "without_it_on_the_same_k_points": {"sizes_of_spin_moments_μB": {"Gd": 6.85}}, "list_of_orders": [{"order": "spins opposed in all of the Gd2–Gd2 pairs at 3.52 Å, half of the Gd1–Gd2 pairs at 3.71 Å, all of the Gd1–Gd1 pairs at 3.78 Å, all of the Gd2–Gd2 pairs at 3.80 Å and none at 5.33 Å", "energy_meV_per_magnetic_atom": -3.1}, {"order": "the ground state's order (spins opposed in all of the Gd2–Gd2 pairs at 3.52 Å, half of the Gd1–Gd2 pairs at 3.71 Å, all of the Gd1–Gd1 pairs at 3.78 Å, all of the Gd2–Gd2 pairs at 3.80 Å and 1/3 at 5.33 Å)", "energy_meV_per_magnetic_atom": -3.1}, {"order": "spins opposed in all of the Gd2–Gd2 pairs at 3.52 Å, half of the Gd1–Gd2 pairs at 3.71 Å, none of the Gd1–Gd1 pairs at 3.78 Å, all of the Gd2–Gd2 pairs at 3.80 Å and 1/3 at 5.33 Å", "energy_meV_per_magnetic_atom": -2.6}, {"order": "parallel spins", "energy_meV_per_magnetic_atom": 0}]}, "structure": {"cell": {"a": 7.505, "b": 10.64, "c": 7.556}, "sites": [["Gd", "4a", 0, 0, 0], ["Gd", "8g", 0.2343, 0.2659, 0.25], ["Sb", "4b", 0, 0.5, 0], ["O", "4c", 0, 0.1364, 0.25], ["O", "4c", 0, 0.4351, 0.25], ["O", "4c", 0, 0.8706, 0.25], ["O", "16h", 0.1939, 0.3765, 0.5296]], "relaxed_in": "r²SCAN", "starting_structure": "a calculated one from the Materials Project"}, "ground_state": {"method": "r²SCAN", "program": "dft", "energy_above_hull_meV_per_atom": 0}, "notes_on_the_results": {"notes": ["By their coarse meshes of k-points, the list's energies can be several meV off.", "The magnetic order is undecided, since the lowest states are too close to rank with confidence. One of them has a net moment of 7.0 μB per formula unit, and the values are for another. Spins are opposed in all of the Gd2–Gd2 pairs at 3.52 Å and in half of the Gd1–Gd2 pairs at 3.71 Å. The spins form (111) layers 1.3 Å apart, two up and two down.", "This is the lowest state found from 17 collinear starts. The list's distances and energies, per Gd, are from rougher runs with fewer k-points, on the structure relaxed from parallel spins. With the full k-points, and relaxed only where that promised a gain, this state lies 3.1 meV per Gd below parallel spins. Relaxing this order promised next to no gain, so its structure is the one to which the parallel start relaxed. The list leaves out further states, from −2.6 up."]}}